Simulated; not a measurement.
{"formula": "Ba8W3Re2O24", "space_group": "R-3m", "property": "Bader charges", "method": {"name": "r²SCAN, with Bader's analysis of the density", "program": "our DFT code", "known_error": "In our tests on over 100 crystals, our DFT code's and VASP's mean charges of an element differed by 0.01 e in the median, and by about 0.3 e at most, in perchlorates, where our DFT code's match a calculation with all the electrons."}, "notes": ["Sites are numbered by element in the order of the structure's list, and are given only where an element's atoms differ by 0.05 e or more.", "A Bader charge is not an oxidation state: in a salt it's usually smaller, and in an alloy it also counts how the atoms share the space.", "Our own script averages the atoms' charges, and gives any maximum of the density on a bond between two like atoms of a non-metal or metalloid to those atoms.", "Electrons between the atoms, as in an electride, count as an atom's unless the density has a maximum there.", "The values leave out spin–orbit coupling."], "values": {"mean_charges_e": {"Ba": 1.62, "W": 3.03, "Re": 3.05, "O": -1.17}, "charges_of_unlike_sites_e": {"Ba1": 1.65, "Ba2": 1.63, "Ba3": 1.59, "Ba4": 1.62, "W1": 3.12, "W2": 2.98, "O1": -1.08, "O2": -1.08, "O3": -1.28, "O4": -1.25}, "mean_basin_volumes_Å3": {"Ba": 22.3, "W": 9.1, "Re": 8.7, "O": 13.4}}, "structure": {"cell": {"a": 5.742, "c": 57.179}, "sites": [["Ba", "6c", 0, 0, 0.1493], ["Ba", "6c", 0, 0, 0.2288], ["Ba", "6c", 0, 0, 0.3151], ["Ba", "6c", 0, 0, 0.385], ["W", "3a", 0, 0, 0], ["W", "6c", 0, 0, 0.0826], ["Re", "6c", 0, 0, 0.4608], ["O", "18h", 0.1544, 0.8456, 0.4778], ["O", "18h", 0.1588, 0.8412, 0.9314], ["O", "18h", 0.1594, 0.8406, 0.019], ["O", "18h", 0.1632, 0.8368, 0.5589]], "relaxed_in": "r²SCAN", "starting_structure": "a calculated one from the Materials Project"}, "ground_state": {"method": "r²SCAN", "program": "our DFT code", "energy_above_hull_meV_per_atom": 48, "magnetic_order": "none"}, "run_times": {"this_property": ["Our DFT code, r²SCAN single point with Bader charges (37 atoms, 196 k-points): 35 s on 16 vCPUs (AMD EPYC)."]}}